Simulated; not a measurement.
{"formula": "WMo2NiB3", "space_group": "Cmcm", "property": "plasma frequency and Fermi velocity", "method": {"name": "r²SCAN", "program": "The DFT code and BoltzTraP2 26.3.1", "known_error": "In our tests on 28 metals, its plasma frequencies missed the measured ones by 13% in the median and were mostly too high, most of all in the magnets Fe and FeSn, at 1.7 and 2.6 times the measured."}, "notes": ["BoltzTraP2 interpolated the bands from 620 irreducible k-points. The sums over the Fermi surface are at 300 K, without spin–orbit coupling. The plasma frequency is Drude's, unscreened. All electrons are taken to have one mean free path λ, which isn't calculated. Correlations that make electrons heavier are left out."], "structure": {"cell": {"a": 3.18, "b": 8.411, "c": 10.734}, "sites": [["W", "4c", 0, 0.0011, 0.25], ["Mo", "8f", 0, 0.2875, 0.1089], ["Ni", "4a", 0, 0, 0], ["B", "4c", 0, 0.7072, 0.25], ["B", "8f", 0, 0.4124, 0.6041]], "relaxed_in": "r²SCAN", "starting_structure": "a calculated one, made by putting other elements into a structure from the Materials Project or the Crystallography Open Database and relaxing it with the learned potential PET-OMat"}, "values": {"plasma_frequency_eV": 3.92, "rms_fermi_velocity_1e5_m_per_s": 4.26, "resistivity_times_mean_free_path_1e-16_ohm_m2": 14.8, "lowest_plasma_frequency_eV": 3.57, "highest_plasma_frequency_eV": 4.1, "resistivity_times_mean_free_path_along_best_axis_1e-16_ohm_m2": 13.5, "resistivity_times_mean_free_path_along_worst_axis_1e-16_ohm_m2": 16.1}, "ground_state": {"method": "r²SCAN", "program": "dft", "energy_above_hull_meV_per_atom": 1, "magnetic_order": "none"}, "notes_on_the_results": {"notes": ["The plasma frequency is 4.10 eV along b, 4.07 along c and 3.57 along a, with a root mean square of 3.92. On their own k-mesh, these sums have 0.33 states per eV and atom at the Fermi level.", "The resistivity times λ is 13.5 × 10⁻¹⁶ Ω m² along b, 15.1 along c and 16.1 along a, with a harmonic mean of 14.8."]}, "run_times": {"this_property": ["r²SCAN single point with band energies, 5 runs (14 atoms, 324 k-points): from 11 s (bands at 96 k-points) to 23 s (bands at 620 k-points) on 16 vCPUs (AMD EPYC), summing to 84 s.", "BoltzTraP2, band interpolation and Boltzmann transport, 3 runs (14 atoms): from 5 s (8 bands, 96 irreducible k-points) to 6 s (10 bands, 620 irreducible k-points) on 4 vCPUs (AMD EPYC), summing to 17 s.", "Together these used 24 vCPU-minutes."]}}